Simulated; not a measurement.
{"material": "LaLuO₃/Ba₀.₅Pb₀.₅ZrO₃ on Ba₀.₅Pb₀.₅ZrO₃(001)", "family": "junctions of perovskite oxides", "design": {"substrate": "Ba0.5Pb0.5ZrO3", "face": "001", "first": "LaLuO3", "second": "Ba0.5Pb0.5ZrO3"}, "junction": "LaLuO₃/Ba₀.₅Pb₀.₅ZrO₃ on Ba₀.₅Pb₀.₅ZrO₃(001)", "structure": "perovskite", "substrate": "Ba₀.₅Pb₀.₅ZrO₃", "face": "(001)", "method": {"program": "dft", "version": "0.2.0 for most permittivities and relaxations of superlattices for the spin–orbit shift of a valence edge with Lu 4f", "settings": "PAW at 520 eV. Each layer is relaxed in r²SCAN as a strained bulk crystal. Its band edges are those of a dielectric-dependent hybrid, which is PBE0 with its share of exact exchange set once to the inverse of the layer's electronic permittivity in r²SCAN. r²SCAN adds the shifts from a finer k-mesh and from spin–orbit coupling. The potentials at the atoms of an r²SCAN superlattice line up the two layers, whose middles are held while the interfaces relax, and the barriers are the mean of its two interfaces'. Its mesh is 2×2×2 wherever r²SCAN's shifts on that are within 0.02 eV of those on the hybrids' usual mesh."}, "check_against_measurements": {"summary": "The barrier for holes was compared with five measured junctions (Schafranek et al., 2011; Treske et al., 2015; Baniecki et al., 2017; Kim et al., 2019; Hoffmann et al., 2026), which are too few for a verdict. Two of the five are photoemission values that their authors think 0.3 and 0.4 eV too small, and two more junctions were left out since laboratories disagree. Its mean error was 0.58 eV in a value, more than the measured values' mean size of 0.34 eV, and 0.43 eV in a change between two junctions, which beats predicting no change (0.73 eV) only through one of the five. Two barriers calculated as 1.1 eV were measured as 0.16 and 0.30 eV, and one calculated as −0.54 eV as 0.15 eV. HSE06, which hadn't been chosen beforehand, did better on the same five, with 0.37 eV in a value and 0.16 eV in a change. The barrier for electrons did worse than predicting no change, with a mean error of 1.2 eV on six junctions, whose values were derived from valence offsets and gaps, or from tunnelling fits that their authors call underestimates (Kim et al., 2017 and 2019; Cho et al., 2021). Alloys and the gaps are unchecked.", "properties": {"barrier for holes": {"bar": "missed, with too few cases, an error in a change of 0.43 eV, against a bar of 0.35 and 0.73 for predicting no change, and an error in a value of 0.58 eV, against a bar of 0.17", "least_change_taken_as_resolved": "0.75 eV"}}, "failed": {"barrier for electrons": "an error in a change of 0.83 eV, against a bar of 0.13 and 0.27 for predicting no change"}}, "warnings": "An alloy is one small ordered cell, the interfaces are undoped, and the atoms don't vibrate. Whether a layer could be grown, or would relax its strain, separate or take another structure, is untested. Each bulk layer keeps a centre of inversion, so a ferroelectric is calculated unpolarised. The superlattice's free planes can polarise. In five junctions with a titanate, barring their moves in the plane changed the r²SCAN line-up by up to 0.05 eV. Relaxed in the DFT code's r²SCAN, eleven alloys' lattice constants lay from 0.1% below to 0.8% above the interpolated ones, so an alloy's strains can be out by that much. Two B cations in equal amounts are in rock-salt order, whose gap may be far from a random alloy's. The layers share an AO plane at one interface and a BO₂ plane at the other, and the barriers are the mean of the two. Those planes leave no charge even where the cations' valences differ, so any electron gas is left out.", "definitions": "The barrier for electrons is the second layer's conduction edge less the first's, and that for holes is the first's valence edge less the second's. Of the four methods, the last is the result. The substrate only sets the lattice in the plane. Strain is positive under tension, against a lattice that in an alloy is interpolated linearly between calculated ones.", "barriers_from_the_first_layer_into_the_second_eV": {"r²SCAN": {"electrons": -1.448, "holes": 0.353}, "HSE06": {"electrons": -1.868, "holes": -0.162}, "dielectric-dependent hybrid": {"electrons": -1.965, "holes": -0.304}, "that hybrid with spin–orbit coupling": {"electrons": -2.105, "holes": -0.268}}, "calculated_alignment": "straddling (type I)", "layers": [{"material": "LaLuO₃", "is_an_ordered_model_of_an_alloy": false, "strains_along_the_cell_vectors_in_the_plane_percent": [-0.32, -0.32], "principal_strains_in_the_plane_percent": [-0.32, -0.32], "strain_along_the_growth_percent": 0.32, "mean_bonds_A": {"Lu–O": 2.209}, "warning": "The check against measurements took every spin–orbit shift from r²SCAN, so it doesn't test this layer's valence edge's, which is the hybrid's own.", "spin_orbit_shift_of_the_valence_edge": {"method": "the dielectric-dependent hybrid, in the DFT code's", "k_mesh": [2, 2, 2], "eV": 0.039}, "mean_B_O_B_angles_degrees": {"in the plane": 143.1, "across the plane": 140.3}, "electronic_permittivity_r2scan": 4.37, "share_of_exact_exchange": 0.229, "orbitals_of_the_edges_r2scan": {"valence": {"O 2p": 0.68, "Lu 5p": 0.006, "Lu 4f": 0.275, "La 5p": 0.005, "La 5d": 0.026, "La 4f": 0.008}, "conduction": {"O 2p": 0.017, "Lu 5d": 0.307, "La 5d": 0.125, "La 4f": 0.55}}, "gap_eV": {"r²SCAN": 4.586, "HSE06": 6.268, "dielectric-dependent hybrid": 6.792, "that hybrid with spin–orbit coupling": 6.761}, "structure_before_relaxing_A": {"symbols": ["O", "O", "O", "O", "O", "O", "O", "O", "O", "O", "O", "O", "Lu", "Lu", "Lu", "Lu", "La", "La", "La", "La"], "cell": [[5.896, 0.0, 0.0], [0.0, 5.896, 0.0], [0.0, 0.0, 8.381163]], "positions": [[1.3266, 1.6214, -0.209531], [4.2746, 1.3266, 0.209531], [1.6214, 4.5694, -0.209531], [4.5694, 4.2746, 0.209531], [0.294797, 0.0, 2.095291], [2.653203, 2.948, 2.095291], [1.3266, 1.6214, 4.400113], [4.2746, 1.3266, 3.981051], [1.6214, 4.5694, 4.400113], [4.5694, 4.2746, 3.981051], [-0.294797, 0.0, 6.285873], [3.242797, 2.948, 6.285873], [0.0, 0.0, 0.0], [2.948, 2.948, 0.0], [0.0, 0.0, 4.190582], [2.948, 2.948, 4.190582], [2.948, 0.0, 2.095291], [0.0, 2.948, 2.095291], [2.948, 0.0, 6.285873], [0.0, 2.948, 6.285873]]}, "structure_after_relaxing_A": {"symbols": ["O", "O", "O", "O", "O", "O", "O", "O", "O", "O", "O", "O", "Lu", "Lu", "Lu", "Lu", "La", "La", "La", "La"], "cell": [[5.896, 0.0, 0.0], [0.0, 5.896, 0.0], [0.0, 0.0, 8.392057]], "positions": [[1.162066, 1.790106, 7.856404], [4.110066, 1.157894, 0.535653], [1.785934, 4.738106, 7.856404], [4.733934, 4.105894, 0.535653], [0.702583, 0.283881, 2.098014], [2.245417, 3.231881, 2.098014], [1.162066, 1.790106, 4.731681], [4.110066, 1.157894, 3.660376], [1.785934, 4.738106, 4.731681], [4.733934, 4.105894, 3.660376], [5.193417, -0.283881, 6.294043], [3.650583, 2.664119, 6.294043], [0.0, 0.0, -0.0], [2.948, 2.948, -0.0], [0.0, 0.0, 4.196029], [2.948, 2.948, 4.196029], [3.022434, -0.262192, 2.098014], [-0.074434, 2.685808, 2.098014], [2.873566, 0.262192, 6.294043], [0.074434, 3.210192, 6.294043]]}}, {"material": "Ba₀.₅Pb₀.₅ZrO₃", "is_an_ordered_model_of_an_alloy": true, "strains_along_the_cell_vectors_in_the_plane_percent": [0.0, 0.0], "principal_strains_in_the_plane_percent": [0.0, 0.0], "strain_along_the_growth_percent": 0.57, "mean_bonds_A": {"Zr–O": 2.106}, "mean_B_O_B_angles_degrees": {"in the plane": 166.5, "across the plane": 163.1}, "electronic_permittivity_r2scan": 5.12, "share_of_exact_exchange": 0.195, "orbitals_of_the_edges_r2scan": {"valence": {"O 2p": 0.791, "Pb 6s": 0.2}, "conduction": {"O 2s": 0.007, "O 2p": 0.02, "Zr 4d": 0.905, "Pb 6p": 0.067}}, "gap_eV": {"r²SCAN": 3.491, "HSE06": 4.238, "dielectric-dependent hybrid": 4.523, "that hybrid with spin–orbit coupling": 4.388}, "structure_before_relaxing_A": {"symbols": ["O", "O", "O", "O", "O", "O", "O", "O", "O", "O", "O", "O", "Zr", "Zr", "Zr", "Zr", "Ba", "Pb", "Ba", "Pb"], "cell": [[5.896, 0.0, 0.0], [0.0, 5.896, 0.0], [0.0, 0.0, 8.339]], "positions": [[1.3266, 1.6214, -0.208455], [4.2746, 1.3266, 0.208455], [1.6214, 4.5694, -0.208455], [4.5694, 4.2746, 0.208455], [0.294828, 0.0, 2.08475], [2.653172, 2.948, 2.08475], [1.3266, 1.6214, 4.377955], [4.2746, 1.3266, 3.961045], [1.6214, 4.5694, 4.377955], [4.5694, 4.2746, 3.961045], [-0.294828, 0.0, 6.25425], [3.242828, 2.948, 6.25425], [0.0, 0.0, 0.0], [2.948, 2.948, 0.0], [0.0, 0.0, 4.1695], [2.948, 2.948, 4.1695], [2.948, 0.0, 2.08475], [0.0, 2.948, 2.08475], [2.948, 0.0, 6.25425], [0.0, 2.948, 6.25425]]}, "structure_after_relaxing_A": {"symbols": ["O", "O", "O", "O", "O", "O", "O", "O", "O", "O", "O", "O", "Zr", "Zr", "Zr", "Zr", "Ba", "Pb", "Ba", "Pb"], "cell": [[5.896, 0.0, 0.0], [0.0, 5.896, 0.0], [0.0, 0.0, 8.386213]], "positions": [[1.345693, 1.602285, 8.161794], [4.277226, 1.329272, -0.000574], [1.618774, 4.566728, 8.386787], [4.550307, 4.293715, 0.22442], [0.148348, 0.273035, 2.096553], [2.67568, 2.798966, 2.096553], [1.345693, 1.602285, 4.417526], [4.277226, 1.329272, 4.19368], [1.618774, 4.566728, 4.192533], [4.550307, 4.293715, 3.968687], [5.747652, -0.273035, 6.28966], [3.22032, 3.097034, 6.28966], [0.0, 0.0, 0.0], [2.948, 2.948, 0.0], [0.0, 0.0, 4.193107], [2.948, 2.948, 4.193107], [2.993153, -0.044964, 2.096553], [0.171545, 2.777278, 2.096553], [2.902847, 0.044964, 6.28966], [-0.171545, 3.118722, 6.28966]]}}], "superlattice": {"thicknesses_A": {"Ba₀.₅Pb₀.₅ZrO₃": 23.1, "LaLuO₃": 27.3}, "atoms_held": [1, 3, 6, 8, 11, 14, 17, 20, 23, 26, 29, 31, 34, 36, 39, 42, 45, 48, 51, 53, 56, 59, 63, 66, 70, 73, 76, 79, 82, 85, 89, 92, 95, 98, 102, 105, 108, 111, 115, 118], "structure_before_relaxing_A": {"symbols": ["O", "O", "O", "O", "O", "O", "O", "O", "O", "O", "O", "O", "O", "O", "O", "O", "O", "O", "O", "O", "O", "O", "O", "O", "O", "O", "O", "O", "O", "O", "O", "O", "O", "Zr", "Zr", "Zr", "Zr", "Zr", "Zr", "Zr", "Zr", "Zr", "Zr", "Zr", "Ba", "Ba", "Ba", "Pb", "Pb", "Pb", "Ba", "Ba", "Pb", "Pb", "Pb", "O", "O", "O", "O", "O", "O", "O", "O", "O", "O", "O", "O", "O", "O", "O", "O", "O", "O", "O", "O", "O", "O", "O", "O", "O", "O", "O", "O", "O", "O", "O", "O", "O", "O", "O", "O", "O", "O", "O", "Lu", "Lu", "Lu", "Lu", "Lu", "Lu", "Lu", "Lu", "Lu", "Lu", "Lu", "Lu", "Lu", "La", "La", "La", "La", "La", "La", "La", "La", "La", "La", "La", "La", "La"], "cell": [[5.896, 0.0, 0.0], [0.0, 5.896, 0.0], [0.0, 0.0, 50.336271]], "positions": [[1.345693, 1.602285, 50.111852], [1.345693, 1.602285, 8.161794], [1.345693, 1.602285, 16.548007], [4.277226, 1.329272, 8.385639], [4.277226, 1.329272, 16.771852], [1.618774, 4.566728, 0.000574], [1.618774, 4.566728, 8.386787], [1.618774, 4.566728, 16.773], [4.550307, 4.293715, 8.610633], [4.550307, 4.293715, 16.996846], [0.148348, 0.273035, 2.096553], [0.148348, 0.273035, 10.482766], [0.148348, 0.273035, 18.868979], [2.67568, 2.798966, 2.096553], [2.67568, 2.798966, 10.482766], [2.67568, 2.798966, 18.868979], [1.345693, 1.602285, 4.417526], [1.345693, 1.602285, 12.803739], [1.345693, 1.602285, 21.189952], [4.277226, 1.329272, 4.19368], [4.277226, 1.329272, 12.579893], [4.277226, 1.329272, 20.966106], [1.618774, 4.566728, 4.192533], [1.618774, 4.566728, 12.578746], [1.618774, 4.566728, 20.964959], [4.550307, 4.293715, 3.968687], [4.550307, 4.293715, 12.3549], [4.550307, 4.293715, 20.741113], [5.747652, 5.622965, 6.28966], [5.747652, 5.622965, 14.675873], [3.22032, 3.097034, 6.28966], [3.22032, 3.097034, 14.675873], [3.22032, 3.097034, 23.062086], [-0.0, -0.0, -0.0], [-0.0, -0.0, 8.386213], [-0.0, -0.0, 16.772426], [2.948, 2.948, 8.386213], [2.948, 2.948, 16.772426], [-0.0, -0.0, 4.193107], [-0.0, -0.0, 12.57932], [-0.0, -0.0, 20.965533], [2.948, 2.948, 4.193107], [2.948, 2.948, 12.57932], [2.948, 2.948, 20.965533], [2.993153, 5.851036, 2.096553], [2.993153, 5.851036, 10.482766], [2.993153, 5.851036, 18.868979], [0.171545, 2.777278, 2.096553], [0.171545, 2.777278, 10.482766], [0.171545, 2.777278, 18.868979], [2.902847, 0.044964, 6.28966], [2.902847, 0.044964, 14.675873], [5.724455, 3.118722, 6.28966], [5.724455, 3.118722, 14.675873], [5.724455, 3.118722, 23.062086], [1.162066, 1.790106, 24.624447], [1.162066, 1.790106, 33.016504], [1.162066, 1.790106, 41.408561], [4.110066, 1.157894, 25.695753], [4.110066, 1.157894, 34.08781], [4.110066, 1.157894, 42.479867], [4.110066, 1.157894, 0.535653], [1.785934, 4.738106, 24.624447], [1.785934, 4.738106, 33.016504], [1.785934, 4.738106, 41.408561], [4.733934, 4.105894, 25.695753], [4.733934, 4.105894, 34.08781], [4.733934, 4.105894, 42.479867], [4.733934, 4.105894, 0.535653], [0.702583, 0.283881, 27.258114], [0.702583, 0.283881, 35.650171], [0.702583, 0.283881, 44.042228], [2.245417, 3.231881, 27.258114], [2.245417, 3.231881, 35.650171], [2.245417, 3.231881, 44.042228], [1.162066, 1.790106, 29.891781], [1.162066, 1.790106, 38.283838], [1.162066, 1.790106, 46.675895], [4.110066, 1.157894, 28.820476], [4.110066, 1.157894, 37.212533], [4.110066, 1.157894, 45.60459], [1.785934, 4.738106, 29.891781], [1.785934, 4.738106, 38.283838], [1.785934, 4.738106, 46.675895], [4.733934, 4.105894, 28.820476], [4.733934, 4.105894, 37.212533], [4.733934, 4.105894, 45.60459], [5.193417, 5.612119, 23.062086], [5.193417, 5.612119, 31.454143], [5.193417, 5.612119, 39.8462], [5.193417, 5.612119, 48.238257], [3.650583, 2.664119, 31.454143], [3.650583, 2.664119, 39.8462], [3.650583, 2.664119, 48.238257], [-0.0, -0.0, 25.1601], [-0.0, -0.0, 33.552157], [-0.0, -0.0, 41.944214], [2.948, 2.948, 25.1601], [2.948, 2.948, 33.552157], [2.948, 2.948, 41.944214], [2.948, 2.948, -0.0], [-0.0, -0.0, 29.356129], [-0.0, -0.0, 37.748186], [-0.0, -0.0, 46.140243], [2.948, 2.948, 29.356129], [2.948, 2.948, 37.748186], [2.948, 2.948, 46.140243], [3.022434, 5.633808, 27.258114], [3.022434, 5.633808, 35.650171], [3.022434, 5.633808, 44.042228], [5.821566, 2.685808, 27.258114], [5.821566, 2.685808, 35.650171], [5.821566, 2.685808, 44.042228], [2.873566, 0.262192, 23.062086], [2.873566, 0.262192, 31.454143], [2.873566, 0.262192, 39.8462], [2.873566, 0.262192, 48.238257], [0.074434, 3.210192, 31.454143], [0.074434, 3.210192, 39.8462], [0.074434, 3.210192, 48.238257]]}, "structure_after_relaxing_A": {"symbols": ["O", "O", "O", "O", "O", "O", "O", "O", "O", "O", "O", "O", "O", "O", "O", "O", "O", "O", "O", "O", "O", "O", "O", "O", "O", "O", "O", "O", "O", "O", "O", "O", "O", "Zr", "Zr", "Zr", "Zr", "Zr", "Zr", "Zr", "Zr", "Zr", "Zr", "Zr", "Ba", "Ba", "Ba", "Pb", "Pb", "Pb", "Ba", "Ba", "Pb", "Pb", "Pb", "O", "O", "O", "O", "O", "O", "O", "O", "O", "O", "O", "O", "O", "O", "O", "O", "O", "O", "O", "O", "O", "O", "O", "O", "O", "O", "O", "O", "O", "O", "O", "O", "O", "O", "O", "O", "O", "O", "O", "Lu", "Lu", "Lu", "Lu", "Lu", "Lu", "Lu", "Lu", "Lu", "Lu", "Lu", "Lu", "Lu", "La", "La", "La", "La", "La", "La", "La", "La", "La", "La", "La", "La", "La"], "cell": [[5.896, 0.0, 0.0], [0.0, 5.896, 0.0], [0.0, 0.0, 50.336271]], "positions": [[1.22216, 1.610993, 49.804305], [1.345693, 1.602285, 8.161794], [1.473077, 1.495103, 16.533329], [4.277226, 1.329272, 8.385639], [4.432971, 1.494012, 16.936999], [1.668229, 4.670284, -0.516847], [1.618774, 4.566728, 8.386787], [1.561843, 4.524773, 16.693243], [4.550307, 4.293715, 8.610633], [4.459156, 4.408298, 16.981239], [0.229093, -0.166216, 2.066929], [0.148348, 0.273035, 10.482766], [0.259809, 0.193511, 18.879451], [2.708841, 2.95115, 2.129624], [2.67568, 2.798966, 10.482766], [2.723048, 2.923643, 18.883694], [1.482498, 1.427234, 4.397257], [1.345693, 1.602285, 12.803739], [1.492732, 1.520073, 21.318792], [4.330081, 1.349081, 4.133959], [4.277226, 1.329272, 12.579893], [4.45063, 1.519682, 20.626777], [1.51387, 4.446415, 4.335175], [1.618774, 4.566728, 12.578746], [1.665137, 4.641234, 21.285437], [4.515553, 4.305705, 3.965996], [4.550307, 4.293715, 12.3549], [4.45215, 4.453176, 20.72084], [5.69898, 5.625553, 6.28822], [5.747652, 5.622965, 14.675873], [3.259677, 3.085877, 6.297367], [3.22032, 3.097034, 14.675873], [3.398923, 2.70888, 22.993306], [-0.056697, 0.033153, -0.050713], [0.0, 0.0, 8.386213], [0.006617, -0.021027, 16.786533], [2.948, 2.948, 8.386213], [2.873856, 2.970028, 16.792863], [-0.001309, 0.049989, 4.200367], [0.0, 0.0, 12.57932], [-0.0102, -0.029845, 20.977814], [2.887711, 2.939657, 4.175318], [2.948, 2.948, 12.57932], [2.954754, 3.008065, 20.980781], [2.938544, 5.873717, 2.156551], [2.993153, 5.851036, 10.482766], [2.947614, 5.887132, 18.857441], [-0.082696, 3.244347, 2.17447], [0.171545, 2.777278, 10.482766], [-0.234082, 2.685121, 18.826749], [2.910058, 0.034427, 6.303356], [2.902847, 0.044964, 14.675873], [5.695994, 3.176314, 6.286179], [5.724455, 3.118722, 14.675873], [5.911521, 2.743695, 23.036268], [1.204269, 1.759055, 24.705869], [1.162066, 1.790106, 33.016504], [1.163977, 1.788313, 41.405984], [4.164056, 1.175378, 25.607078], [4.110066, 1.157894, 34.08781], [4.119351, 1.168484, 42.490666], [4.107404, 1.049636, 0.109795], [1.985028, 4.888718, 24.734308], [1.785934, 4.738106, 33.016504], [1.782631, 4.736774, 41.404623], [4.736633, 4.121055, 25.700251], [4.733934, 4.105894, 34.08781], [4.72458, 4.116691, 42.491341], [4.824097, 4.071051, 0.207411], [0.703681, 0.261404, 27.239092], [0.702583, 0.283881, 35.650171], [0.710322, 0.286057, 44.0398], [2.247475, 3.226219, 27.243642], [2.245417, 3.231881, 35.650171], [2.233652, 3.233357, 44.032068], [1.176969, 1.772131, 29.883045], [1.162066, 1.790106, 38.283838], [1.158847, 1.782192, 46.689991], [4.134734, 1.169696, 28.76937], [4.110066, 1.157894, 37.212533], [4.111523, 1.146963, 45.617371], [1.779617, 4.71967, 29.901034], [1.785934, 4.738106, 38.283838], [1.79212, 4.737677, 46.670542], [4.73921, 4.099305, 28.80232], [4.733934, 4.105894, 37.212533], [4.736173, 4.102043, 45.619659], [5.35592, 6.106427, 22.984375], [5.192191, 5.610188, 31.446651], [5.193417, 5.612119, 39.8462], [5.276315, 5.631492, 48.252392], [3.654468, 2.65708, 31.446773], [3.650583, 2.664119, 39.8462], [3.612231, 2.699375, 48.195528], [0.055029, -0.077144, 25.15232], [0.0, 0.0, 33.552157], [0.002348, 0.001675, 41.941905], [2.946949, 2.964104, 25.161279], [2.948, 2.948, 33.552157], [2.944734, 2.949316, 41.94186], [2.972972, 2.955009, -0.027212], [0.003557, -0.014711, 29.342562], [0.0, 0.0, 37.748186], [0.022264, -0.007188, 46.123681], [2.955568, 2.947793, 29.340637], [2.948, 2.948, 37.748186], [2.929448, 2.943697, 46.128034], [3.042895, 5.641715, 27.195454], [3.022434, 5.633808, 35.650171], [3.032832, 5.631486, 44.045145], [5.822086, 2.650926, 27.236853], [5.821566, 2.685808, 35.650171], [5.811281, 2.685657, 44.043292], [2.918739, 0.24446, 23.07397], [2.868956, 0.258126, 31.447725], [2.873566, 0.262192, 39.8462], [2.884683, 0.25847, 48.250601], [0.081302, 3.203838, 31.439824], [0.074434, 3.210192, 39.8462], [0.043401, 3.191354, 48.262795]]}}, "run_times": ["r²SCAN relaxation of a strained layer in the DFT code, 4 runs (20 atoms): 39 to 204 s each on 16 vCPUs (AMD EPYC, Intel Xeon).", "r²SCAN bands and permittivity of a strained layer in the DFT code, 2 runs (20 atoms): 88 to 182 s each on 16 vCPUs (AMD EPYC, Intel Xeon).", "r²SCAN, HSE06, dielectric-dependent hybrid and spin–orbit levels of a strained layer in the DFT code, 2 runs (20 atoms): 249 to 283 s each on 16 vCPUs (AMD EPYC, Intel Xeon).", "r²SCAN relaxation of the superlattice (120 atoms): 702 s on 16 vCPUs (Intel Xeon).", "r²SCAN levels of a strained layer in the DFT code, without and with spin–orbit coupling (20 atoms): 21 s on 32 vCPUs (Intel Xeon).", "dielectric-dependent hybrid levels of a strained layer in the DFT code, without and with spin–orbit coupling (20 atoms): 71 s on 32 vCPUs (Intel Xeon)."]}